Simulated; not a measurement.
{"formula": "Ni15RhGe4", "space_group": "P4/mmm", "property": "electric field gradients and quadrupole couplings", "method": {"name": "r²SCAN", "program": "our DFT code", "known_error": "In our tests on 74 crystals, none a known magnet or with a U, 83 quadrupole couplings lay typically 10% from the measured ones, but small ones can be far off, and in four salts with nearly degenerate d orbitals Fe's Mössbauer splittings were mostly 1.6 to 3 times too large."}, "notes": ["The gradients are for atoms at rest. Vzz is the tensor's principal value of largest size. A coupling is the size of eQVzz/h, for the isotope's tabulated quadrupole moment Q (Stone, IAEA, INDC(NDS)-0833, 2021). A site's number counts its element's sites in the structure's order.", "The gradients are those of the magnetic state, whose order, uneven filling of the orbitals or slight distortion can give a site a gradient or an asymmetry that the structure's symmetry forbids. Where it makes a site's atoms differ, the largest is given. An NQR line leaves out the hyperfine field of that order, which would split it.", "The remaining notes are on the crystal's structure and ground state.", "r²SCAN can give a metal moments that are too large, or that the real one lacks, and can choose the wrong order."], "caution": "Some of these results are doubtful; see the notes after them.", "values": {"sites": {"Ni1": {"Vzz_1e21_V_per_m2": 1.68, "asymmetry": 0.0, "isotope": "61Ni", "quadrupole_coupling_size_MHz": 6.59, "highest_NQR_line_MHz": 3.29}, "Ni2": {"Vzz_1e21_V_per_m2": -4.8, "asymmetry": 0.11, "isotope": "61Ni", "quadrupole_coupling_size_MHz": 18.8, "highest_NQR_line_MHz": 9.41}, "Ni3": {"Vzz_1e21_V_per_m2": -3.83, "asymmetry": 0.0, "isotope": "61Ni", "quadrupole_coupling_size_MHz": 15.0, "highest_NQR_line_MHz": 7.49}, "Ni4": {"Vzz_1e21_V_per_m2": -4.92, "asymmetry": 0.0, "isotope": "61Ni", "quadrupole_coupling_size_MHz": 19.3, "highest_NQR_line_MHz": 9.63}, "Ni5": {"Vzz_1e21_V_per_m2": -1.31, "asymmetry": 0.34, "isotope": "61Ni", "quadrupole_coupling_size_MHz": 5.13, "highest_NQR_line_MHz": 2.61}, "Ni6": {"Vzz_1e21_V_per_m2": -4.82, "asymmetry": 0.19, "isotope": "61Ni", "quadrupole_coupling_size_MHz": 18.9, "highest_NQR_line_MHz": 9.49}, "Rh": {"Vzz_1e21_V_per_m2": -1.48, "asymmetry": 0.0}, "Ge1": {"Vzz_1e21_V_per_m2": -0.16, "asymmetry": 0.0, "Vzz_axis": "along c", "isotope": "73Ge", "quadrupole_coupling_size_MHz": 0.738, "highest_NQR_line_MHz": 0.123}, "Ge2": {"Vzz_1e21_V_per_m2": -0.01}}}, "structure": {"cell": {"a": 3.549, "c": 17.701}, "sites": [["Ni", "1a", 0, 0, 0], ["Ni", "2e", 0, 0.5, 0.5], ["Ni", "2g", 0, 0, 0.2021], ["Ni", "2g", 0, 0, 0.4006], ["Ni", "4i", 0, 0.5, 0.102], ["Ni", "4i", 0, 0.5, 0.3012], ["Rh", "1c", 0.5, 0.5, 0], ["Ge", "2h", 0.5, 0.5, 0.2023], ["Ge", "2h", 0.5, 0.5, 0.4006]], "relaxed_in": "r²SCAN", "starting_structure": "a calculated one from the Alexandria database"}, "ground_state": {"method": "r²SCAN", "program": "our DFT code", "energy_above_hull_meV_per_atom": 38, "magnetic_order": "ferromagnetic", "kind_of_order_is_decided_in_this_method": false}, "notes_on_the_results": {"notes": ["At Ge2, a coarser mesh of k-points changes the gradient by 143%.", "By Löwdin's projections, Ge1's p orbital along the axis of Vzz holds 1.07 electrons, and the two across it 1.06 each on average; Ge2's p orbital along the axis of Vzz holds 1.04 electrons, and the two across it 1.04 each on average. These counts move charge from anions to cations, so they compare only between sites with like neighbours, and to about 0.03 electron. In our tests an imbalance of under 0.2 electron followed the gradient poorly.", "The gradient at Ni1, Ni2, Ni3, Ni4, Ni5 and Ni6 is less sure than the known error says. In our repeats of gradients over 0.3 × 10²¹ V/m² that passed our other checks, our DFT code's and VASP's sizes differed by over a quarter at 17 of 48 sites of Ni and 12 of 44 of Ir, against 4% of all others.", "At Ni1, Ni2, Ni3, Ni4, Ni5, Ni6 and Rh, a coarser mesh of k-points may change the gradient by up to a quarter, or by 0.04 × 10²¹ V/m² where it is small.", "At Ge2 the asymmetry comes out as 0.00, with Vzz along c, and 73Ge's coupling and highest NQR line as 0.026 and 0.004 MHz. Only Vzz is given as a value, and it shows only that the gradient is near zero, since in a metal so small a one may be mostly the k-mesh's noise.", "The remaining notes are on the crystal's structure and ground state.", "The magnetic order is undecided, since the lowest states are too close to rank with confidence.", "The ground state leaves out spin–orbit coupling, which is strong on Rh, and can change or remove the moments, and with them the order and any gap."]}, "run_times": {"this_property": ["Our DFT code, r²SCAN single point with electric field gradients, 2 runs (20 atoms, spin-polarised): 75 s (392 k-points) and 3.9 min (900 k-points) on 16 vCPUs.", "Our DFT code, r²SCAN single point (20 atoms, 968 k-points, spin-polarised): 6.5 min on 16 vCPUs (Intel Xeon).", "Together these used 3.1 vCPU-hours."]}}